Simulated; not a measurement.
{"formula": "Nb6RuIn", "space_group": "Pm-3", "property": "phonon-limited electrical resistivity", "method": {"name": "Harmonic phonons and their coupling to the electrons by linear response in r²SCAN, without spin–orbit coupling, and then the Boltzmann equation, whose result our own script scales to the converged plasma energy", "program": "dft", "known_error": "In our tests it gave 0.35 to 1.6 times the measured resistivities of 37 compounds, and typically 0.85 times."}, "notes": ["The mesh of phonons stands for a supercell 16 Å wide. The electrons' smearing of 0.4 eV, with which the phonons were calculated, can hide a weak charge-density wave. For the sums over the Fermi surface, the phonons and their coupling were interpolated onto a much denser mesh.", "In our tests on 20 superconductors, λ in r²SCAN was typically 1.5 times the value inferred from experiment."], "caution": "Some of these results are doubtful; see the notes after them.", "values": {"resistivity_300K_microohm_cm": 58, "resistivity_rise_300K_percent_per_K": 0.37, "resistivity_77K_microohm_cm": 8.4, "resistivity_of_8nm_wire_along_best_of_three_axes_300K_microohm_cm": 73, "current_weighted_mean_free_path_300K_nm": 2.7, "drude_lifetime_300K_fs": 6.8, "electronic_thermal_conductivity_by_wiedemann_franz_300K_W_per_m_K": 13, "plasma_energy_eV": 3.5, "root_mean_square_fermi_speed_1e6_m_per_s": 0.33, "states_of_both_spins_at_fermi_level_per_eV_per_atom": 0.76, "electron_phonon_coupling_lambda": 0.63, "transport_electron_phonon_coupling": 0.63, "phonon_energy_below_which_half_of_the_transport_coupling_lies_meV": 17, "phonon_energy_below_which_half_of_the_resistivity_at_77K_lies_meV": 16}, "structure": {"cell": {"a": 5.218}, "sites": [["Nb", "6f", 0.241, 0, 0.5], ["Ru", "1a", 0, 0, 0], ["In", "1b", 0.5, 0.5, 0.5]], "relaxed_in": "r²SCAN", "starting_structure": "a calculated one, made by putting other elements into a structure from the Materials Project or the Crystallography Open Database and relaxing it with the learned potential PET-OMat"}, "ground_state": {"method": "r²SCAN", "program": "dft", "energy_above_hull_meV_per_atom": 14, "magnetic_order": "none"}, "notes_on_the_results": {"notes": ["The density of states is averaged over much less than 0.1 eV, and a mean over that range differs from it.", "In μΩ cm, the resistivity is 1207 times the transport coupling, λ_tr, over the square of the plasma energy in eV, times 0.95 for how fully 300 K excites the phonons, and times 0.98 for the rest: the current favours the states that scatter least, and the bands change within kT of the Fermi level. The rise with temperature and the value at 77 K are by Ziman's formula, which at 77 K lay 10 to 80% above the full Boltzmann equation in our tests.", "The mean free path is so short that a real crystal's resistivity would begin to saturate, below the value given. The wire is a square one along an edge of the cubic cell, whose walls scatter every electron diffusely. Wires in other directions may differ: in our two tests on cubic metals, they gave up to 7% more in NiAl, and about twice as much in ReO₃.", "The mean free path isn't scaled to the converged plasma energy, and its convergence with the mesh for the Fermi surface wasn't checked. With an eighth of the points on the mesh for the Fermi surface, the resistivity comes out 2% lower, and the wire's differs by 1%. The full mesh's density of states is within 3% of the converged one. The phonons' own mesh wasn't refined. The phonons were calculated directly at none of the wavevectors that would double the primitive cell, so an instability there could be missed."]}, "run_times": {"this_property": ["r²SCAN single point, 2 runs (8 atoms): 4 s (54 k-points) and 15 s (686 k-points) on 4 vCPUs (Intel Xeon).", "r²SCAN relaxation (8 atoms, 250 k-points, 2 steps): 12 s on 4 vCPUs (Intel Xeon).", "r²SCAN DFPT electron–phonon coupling with its ground state, Boltzmann resistivity and Eliashberg equations (8 atoms, 6×6×6 k-mesh, 3×3×3 q-mesh, 16×16×16 fine k- and q-mesh): 13 min on 60 vCPUs (Intel Xeon).", "Together these used 13 vCPU-hours."]}}